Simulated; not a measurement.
{"formula": "C17H16OS", "space_group": "P-1", "property": "orbital make-up of the electronic states", "method": {"name": "r²SCAN+rVV10, with Löwdin's projections of the states", "program": "our DFT code", "known_error": "In our tests on 61 crystals, our DFT code and VASP agreed within 0.05 eV on a centre and 1 point on a share nine times in ten, but another choice of orbitals often changes a share by 10 to 60% of itself, and typically moves a centre by 0.1 eV, or by 0.3 for an early metal's d and 0.7 for a metal's p."}, "notes": ["Our DFT code projects the states on free atoms' orbitals, made orthogonal by Löwdin's method, and our own script averages over energy, so counts and shares are approximate.", "A shell's centre is the mean energy of the middle 80% of its filled states, over all its element's atoms, and its marks are the means around their 10% and 90% points. Its count includes its share of the bonds, so a formally empty shell has one too.", "What a shell has below the lowest energy that is counted, as in the 2s bands of N, O and F, is left out, so its count can be short.", "Energies are from the valence-band top, and states are counted down to −12 eV. A shell may have gaps between its marks, so its centre is a mean and needn't be a level. Weight in a distant band can pull a mark far out, and the centre too.", "The shares of the highest filled and the lowest empty state are means over any states that are degenerate with them. Those within 0.3 eV can differ, since a flatter band nearby can outweigh that state.", "The rest of the states lies in shells that aren't named, such as most elements' outer s, or in no orbital, as between the atoms.", "The remaining notes are on the crystal's structure and ground state.", "In a crystal of molecules, the gap in r²SCAN+rVV10 was typically 35 to 45% narrower than by G₀W₀ in our tests."], "values": {"filled_shells": {"C 2p": {"electrons_per_atom": 2.9, "centre_eV": -4.74, "lower_mark_eV": -9.2, "upper_mark_eV": -1.0}, "H 1s": {"electrons_per_atom": 0.7, "centre_eV": -5.52, "lower_mark_eV": -9.6, "upper_mark_eV": -2.8}, "O 2p": {"electrons_per_atom": 4.6, "centre_eV": -3.71, "lower_mark_eV": -6.9, "upper_mark_eV": -0.5}, "S 3p": {"electrons_per_atom": 4.1, "centre_eV": -2.05, "lower_mark_eV": -6.4, "upper_mark_eV": -0.1}}, "shares_within_0.3_eV_of_the_valence_band_top_percent": {"S 3p": 72, "C 2p": 20, "H 1s": 3, "O 2p": 2, "the rest": 2}, "shares_within_0.3_eV_of_the_conduction_band_bottom_percent": {"C 2p": 62, "O 2p": 22, "H 1s": 9, "S 3p": 1, "the rest": 7}, "shares_of_the_highest_filled_state_percent": {"S 3p": 71, "C 2p": 24, "H 1s": 3, "O 2p": 1, "the rest": 2}, "shares_of_the_lowest_empty_state_percent": {"C 2p": 71, "O 2p": 16, "H 1s": 6, "S 3p": 1, "the rest": 7}}, "structure": {"cell": {"a": 5.704, "b": 9.487, "c": 12.901, "alpha": 101.99, "beta": 94.59, "gamma": 105.69}, "sites": [["C", "2i", -0.0062, 0.4865, 0.3204], ["C", "2i", -0.0058, 0.9057, 0.7532], ["C", "2i", 0.0006, 0.2679, 0.9771], ["C", "2i", 0.0411, 0.3879, 0.0657], ["C", "2i", 0.053, 0.1106, 0.663], ["C", "2i", 0.0605, 0.6095, 0.4218], ["C", "2i", 0.0937, 0.4648, 0.7787], ["C", "2i", 0.1231, 0.3063, 0.5487], ["C", "2i", 0.1497, 0.5932, 0.8769], ["C", "2i", 0.1443, 0.0349, 0.7314], ["C", "2i", 0.1949, 0.945, 0.3815], ["C", "2i", 0.2327, 0.8346, 0.056], ["C", "2i", 0.2275, 0.2464, 0.6378], ["C", "2i", 0.2522, 0.1499, 0.2931], ["C", "2i", 0.3465, 0.0743, 0.3595], ["C", "2i", 0.383, 0.6964, 0.9106], ["C", "2i", 0.4244, 0.8158, 0.9998], ["H", "2i", 0.0529, 0.6292, 0.2086], ["H", "2i", 0.0394, 0.2148, 0.4779], ["H", "2i", 0.0695, 0.8482, 0.8059], ["H", "2i", 0.1541, 0.6069, 0.6667], ["H", "2i", 0.1552, 0.4477, 0.3072], ["H", "2i", 0.1503, 0.2568, 0.9323], ["H", "2i", 0.2213, 0.4704, 0.0889], ["H", "2i", 0.2641, 0.9279, 0.1254], ["H", "2i", 0.278, 0.3859, 0.5265], ["H", "2i", 0.2709, 0.8902, 0.4358], ["H", "2i", 0.3362, 0.0783, 0.7674], ["H", "2i", 0.3699, 0.2527, 0.2789], ["H", "2i", 0.3895, 0.2154, 0.6129], ["H", "2i", 0.3929, 0.1053, 0.9752], ["H", "2i", 0.5349, 0.6832, 0.8681], ["H", "2i", 0.5375, 0.1186, 0.396], ["O", "2i", 0.254, 0.6359, 0.4803], ["S", "2i", 0.3616, 0.3984, 0.7581]], "relaxed_in": "r²SCAN+rVV10", "starting_structure": "a measured one from the Crystallography Open Database"}, "ground_state": {"method": "r²SCAN+rVV10", "program": "our DFT code", "energy_above_hull_meV_per_atom": 154, "magnetic_order": "none"}, "notes_on_the_results": {"notes": ["The remaining notes are on the crystal's structure and ground state.", "Its volume ends 7% smaller than in the measured structure from which it began. The calculation leaves out thermal and zero-point expansion."]}, "run_times": {"this_property": ["Our DFT code, r²SCAN+rVV10 single point with density of states (70 atoms, 45 k-points, 350-point k-mesh for the density of states): 5.8 min on 16 vCPUs (AMD EPYC)."]}}